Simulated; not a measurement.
{"formula": "BaCuSnP", "space_group": "P4/nmm", "property": "electric field gradients and quadrupole couplings", "method": {"name": "r²SCAN+rVV10", "program": "dft", "known_error": "In our tests on 74 crystals, 83 quadrupole couplings of various elements lay typically 10% from the measured ones, and within 25% four times in five, though small ones can be far off."}, "notes": ["The gradients are for atoms at rest. Vzz is the tensor's principal value of largest size. A coupling is the size of eQVzz/h, for the isotope's tabulated quadrupole moment Q (Stone, IAEA, INDC(NDS)-0833, 2021).", "Spin–orbit coupling is left out, which can move the gradients at and beside Sn. In our tests it moved some heavy elements' by next to nothing, and Bi's in Bi₂Se₃ by over half."], "caution": "Some of these results are doubtful; see the notes after them.", "values": {"sites": {"Ba": {"Vzz_1e21_V_per_m2": -3.43, "asymmetry": 0.0, "isotope": "137Ba", "quadrupole_coupling_size_MHz": 19.6, "highest_NQR_line_MHz": 9.78}, "Cu": {"Vzz_1e21_V_per_m2": 0.42, "asymmetry": 0.0, "Vzz_axis": "along c", "isotope": "63Cu", "quadrupole_coupling_size_MHz": 2.25, "highest_NQR_line_MHz": 1.12}, "Sn": {"Vzz_1e21_V_per_m2": -9.33, "asymmetry": 0.0}, "P": {"Vzz_1e21_V_per_m2": 0.72, "asymmetry": 0.0}}}, "structure": {"origin_choice": 2, "cell": {"a": 4.132, "c": 11.789}, "sites": [["Ba", "2c", 0.25, 0.25, 0.2254], ["Cu", "2a", 0.75, 0.25, 0], ["Sn", "2b", 0.75, 0.25, 0.5], ["P", "2c", 0.25, 0.25, 0.8985]], "relaxed_in": "r²SCAN+rVV10", "starting_structure": "a calculated one from the Alexandria database"}, "ground_state": {"method": "r²SCAN+rVV10", "program": "dft", "energy_above_hull_meV_per_atom": 83, "magnetic_order": "none"}, "notes_on_the_results": {"notes": ["By Löwdin's projections, Cu's d orbitals hold 9.68 electrons, and dxy + dx²−y² − (dxz + dyz)/2 − dz² is −0.02, with z along the axis of Vzz. These counts move charge from anions to cations, so they compare only between sites with like neighbours, and to about 0.03 electron. A positive imbalance makes Vzz more positive, but uneven p orbitals, which aren't counted, often outweigh it.", "At Ba, Sn and P, a coarser mesh of k-points may change the gradient by up to a quarter, or by 0.04 × 10²¹ V/m² where it is small."]}, "run_times": {"this_property": ["r²SCAN+rVV10 single point with electric field gradients, 2 runs (8 atoms): 10 s (968 k-points) and 17 s (1,960 k-points) on 16 vCPUs (AMD EPYC).", "r²SCAN+rVV10 single point (8 atoms, 432 k-points): 22 s on 4 vCPUs (AMD EPYC).", "Together these used 8.7 vCPU-minutes."]}}